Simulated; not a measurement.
{"formula": "Al4GeO8", "space_group": "C2/m", "property": "point defect", "of": {"defect": "Ge on Al's site", "site": ["Al", "4i", 0.2396, 0, 0.6357]}, "method": {"name": "DD-RSH-CAM supercell at one k-point, with the atoms held where r²SCAN left them after a search in PBEsol, and corrected for its size", "program": "VASP 6.6.1, with our DFT code for the band gap and the permittivities, and pydefect 0.10.1 for the correction"}, "notes": ["Charges from +1 to −1 were calculated, in a supercell of 104 atoms whose images lie 10.8 Å apart. There, at one mean-value k-point, away from Γ, VASP relaxed twelve defect structures with PBEsol, and then, with r²SCAN, the best at each charge that the defect held. A relaxation stops, often at its first step in the second functional, once it is predicted to gain under 4 meV more in the first or 8 meV in the second, and that gain is counted. One that runs out of steps may have up to 50 meV left. The size correction (after Kumagai and Oba) uses a static permittivity of 7.5 to 9.0 by axis. Of two sites it is on the one that is lowest at a charge of +1, by 0.13 eV in PBEsol. Its other charges were started only there, and on another site its levels may differ.", "Only the nearest neighbours are listed, so longer bonds may be left out.", "In our tests on nine oxides of Zn, Cd or main-group metals, DD-RSH-CAM's gap was always wider than the measured one, by 0.7 eV on average. So this gap may be too wide, and levels may lie nearer one edge or both than is given.", "The remaining notes are on the crystal's structure and ground state.", "The gap in r²SCAN is typically 20 to 30% too narrow, by our tests."], "structure": {"cell": {"a": 11.731, "b": 2.911, "c": 9.144, "beta": 124.61}, "sites": [["Al", "4i", 0.2396, 0, 0.6357], ["Al", "4i", 0.4622, 0, 0.2856], ["Ge", "2a", 0, 0, 0], ["O", "4i", 0.1072, 0, 0.69], ["O", "4i", 0.1651, 0, 0.2205], ["O", "4i", 0.3557, 0, 0.5403], ["O", "4i", 0.4386, 0, 0.0773]], "relaxed_in": "r²SCAN", "starting_structure": "a calculated one, made by putting other elements into a structure from the Materials Project or the Crystallography Open Database and relaxing it with the learned potential PET-OMat"}, "values": {"host_band_gap_eV": 8.14, "stable_charges": [1, -1], "transition_levels": [{"charges": "+1/-1", "above_valence_band_eV": 6.57, "below_conduction_band_eV": 1.57}]}, "ground_state": {"method": "r²SCAN", "program": "our DFT code", "energy_above_hull_meV_per_atom": 16, "magnetic_order": "none"}, "notes_on_the_results": {"notes": ["VASP then ran DD-RSH-CAM on three of the defect's structures and on the perfect cell, with the atoms held. Those are the states that were stable in r²SCAN or might become so, and the hybrid hasn't tested any other charge. The valence-band top is the perfect cell's highest level, moved by r²SCAN's step from its k-point to the true top, and the gap of 8.1 eV is DD-RSH-CAM's by our DFT code. DD-RSH-CAM's share of exact exchange falls from 100% at short range to 33% at long range, which is the inverse of the crystal's electronic permittivity, and is half way between at 0.3 Å.", "As the Fermi level rises through the gap, the defect's charge goes from +1 to −1. (+1/−1) lies 6.57 eV above the valence-band top and 1.57 eV below the conduction-band bottom. It takes more than one electron at once (negative U), and there the charge 0 lies 0.26 eV higher.", "Counting from the valence-band top, the study from r²SCAN's energies, in HSE06's gap of 5.9 eV, has (+1/−1) at 4.97 eV. That puts (+1/−1) 0.98 eV below HSE06's conduction-band bottom.", "At a charge of +1, it has 6 O at 1.84 to 1.97 Å, where Al had 6 O at 1.85 to 1.99 Å. At a charge of −1, it has 6 O at 1.99 to 2.38 Å, where Al had 6 O at 1.85 to 1.99 Å."], "on_the_method": {"known_error": "This sort of defect wasn't checked systematically, but donors' levels deeper than 0.1 eV were 0.4 eV from measured ones on average, and anion vacancies' 0.2 eV."}}, "run_times": {"this_property": ["Our DFT code, r²SCAN DFPT permittivity and Born charges with their ground state (13 atoms, 80 k-points, further k-points of its own for the field's response): 10 s on 16 vCPUs (AMD EPYC).", "Our DFT code, RPA@r²SCAN dielectric matrix at one q-point with its ground state (13 atoms, 5 k-points, 1,153 empty bands, 150 eV screening cutoff): 9 s on 16 vCPUs (AMD EPYC).", "Our DFT code, DD-RSH-CAM single point (13 atoms, 48 k-points): 17 s on 16 vCPUs (Intel Xeon Platinum 8488C).", "Our DFT code, DD-RSH-CAM's screened stand-in single point with band energies (13 atoms, 48 k-points, bands at 1 k-point): 33 s on 16 vCPUs (Intel Xeon).", "Our DFT code, r²SCAN single point (13 atoms, 80 k-points): 5 s on 4 vCPUs (Intel Xeon).", "Our DFT code, HSE06 single point with band energies (13 atoms, 48 k-points, bands at 1 k-point): 23 s on 16 vCPUs (Intel Xeon).", "Our DFT code, r²SCAN single point with band energies (13 atoms, 144 k-points, bands at 4 k-points): 9 s on 4 vCPUs (Intel Xeon Platinum 8488C).", "Our DFT code, r²SCAN DFPT Γ-point phonons, permittivity and Born charges with their ground state (13 atoms, 80 k-points, further k-points of its own for the field's response): 13 s on 16 vCPUs (AMD EPYC).", "pydefect, finite-size charge corrections, 13 runs: 1 to 3 s each on 4 vCPUs, summing to 28 s.", "Its runs, timed or not, include those on the perfect crystal, and the semilocal search for the defect's structures."]}}